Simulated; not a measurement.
{"formula": "C38H22Br2N2O6Zn", "space_group": "P-1", "property": "orbital make-up of the electronic states", "method": {"name": "r²SCAN+rVV10, with Löwdin's projections of the states", "program": "our DFT code", "known_error": "In our tests on 61 crystals, our DFT code and VASP agreed within 0.05 eV on a centre and 1 point on a share nine times in ten, but another choice of orbitals often changes a share by 10 to 60% of itself, and typically moves a centre by 0.1 eV, or by 0.3 for an early metal's d and 0.7 for a metal's p."}, "notes": ["Our DFT code projects the states on free atoms' orbitals, made orthogonal by Löwdin's method, and our own script averages over energy, so counts and shares are approximate.", "A shell's centre is the mean energy of the middle 80% of its filled states, over all its element's atoms, and its marks are the means around their 10% and 90% points. Its count includes its share of the bonds, so a formally empty shell has one too.", "In our tests against measurement (in arXiv:1505.05245 and arXiv:2007.11150), r²SCAN put the d states of Zn and Cd 1.6 to 3.2 eV too high.", "Energies are from the valence-band top, and states are counted down to −12 eV, or −17 for Zn 3d. A shell may have gaps between its marks, so its centre is a mean and needn't be a level. Weight in a distant band can pull a mark far out, and the centre too.", "The shares of the highest filled and the lowest empty state are means over any states that are degenerate with them. Those within 0.3 eV can differ, since a flatter band nearby can outweigh that state.", "The rest of the states lies in shells that aren't named, such as most elements' outer s, or in no orbital, as between the atoms. Most metals' empty p shells aren't projected on, so their neighbours' counts and shares take in part of that weight.", "These states are calculated without spin–orbit coupling, which would split Br 4p."], "caution": "Some of these results are doubtful; see the notes after them.", "structure": {"cell": {"a": 7.86, "b": 9.475, "c": 11.017, "alpha": 106.05, "beta": 103.69, "gamma": 98.89}, "sites": [["N", "2i", 0.274, 0.1148, 0.0276], ["H", "2i", 0.0218, 0.3426, 0.388], ["H", "2i", 0.1044, 0.5968, 0.0556], ["H", "2i", 0.1969, 0.3756, 0.1084], ["H", "2i", 0.2044, 0.1599, 0.8521], ["H", "2i", 0.2313, 0.7116, 0.9376], ["H", "2i", 0.3066, 0.148, 0.6607], ["H", "2i", 0.3096, 0.8138, 0.7667], ["H", "2i", 0.3551, 0.4021, 0.3384], ["H", "2i", 0.3726, 0.0797, 0.2057], ["H", "2i", 0.4077, 0.6471, 0.5183], ["H", "2i", 0.4839, 0.7186, 0.1302], ["Zn", "1a", 0, 0, 0], ["C", "2i", 0.0706, 0.1259, 0.2965], ["C", "2i", 0.0778, 0.2511, 0.4082], ["C", "2i", 0.1395, 0.8697, 0.2201], ["C", "2i", 0.1432, 0.0026, 0.3239], ["C", "2i", 0.1628, 0.2578, 0.5339], ["C", "2i", 0.17, 0.6049, 0.1561], ["C", "2i", 0.199, 0.7419, 0.2558], ["C", "2i", 0.2255, 0.0158, 0.4575], ["C", "2i", 0.2377, 0.1415, 0.5613], ["C", "2i", 0.2239, 0.4828, 0.1858], ["C", "2i", 0.2837, 0.7551, 0.3867], ["C", "2i", 0.311, 0.8977, 0.493], ["C", "2i", 0.3157, 0.1703, 0.9362], ["C", "2i", 0.312, 0.4976, 0.316], ["C", "2i", 0.3418, 0.6332, 0.4161], ["C", "2i", 0.3706, 0.7567, 0.9464], ["C", "2i", 0.4084, 0.1243, 0.1324], ["C", "2i", 0.4128, 0.814, 0.8515], ["C", "2i", 0.4902, 0.2371, 0.9461], ["O", "2i", 0.0034, 0.1333, 0.1819], ["O", "2i", 0.0869, 0.8529, 0.0992], ["O", "2i", 0.4009, 0.9186, 0.6066], ["Br", "2i", 0.1939, 0.4349, 0.6783]], "relaxed_in": "r²SCAN+rVV10", "starting_structure": "a measured one from the Crystallography Open Database"}, "values": {"filled_shells": {"N 2p": {"electrons_per_atom": 3.6, "centre_eV": -4.59, "lower_mark_eV": -10.0, "upper_mark_eV": -1.4}, "H 1s": {"electrons_per_atom": 0.7, "centre_eV": -6.08, "lower_mark_eV": -10.1, "upper_mark_eV": -3.5}, "Zn 3d": {"electrons_per_atom": 10.0, "centre_eV": -4.2, "lower_mark_eV": -5.7, "upper_mark_eV": -2.5}, "C 2p": {"electrons_per_atom": 2.7, "centre_eV": -5.16, "lower_mark_eV": -9.7, "upper_mark_eV": -1.4}, "O 2p": {"electrons_per_atom": 4.7, "centre_eV": -3.66, "lower_mark_eV": -7.4, "upper_mark_eV": -0.5}, "Br 4p": {"electrons_per_atom": 5.0, "centre_eV": -2.67, "lower_mark_eV": -5.7, "upper_mark_eV": -1.1}}, "shares_within_0.3_eV_of_the_valence_band_top_percent": {"C 2p": 47, "O 2p": 44, "Zn 3d": 4, "N 2p": 2, "Br 4p": 1, "the rest": 3}, "shares_within_0.3_eV_of_the_conduction_band_bottom_percent": {"C 2p": 70, "O 2p": 26, "Br 4p": 1, "the rest": 2}, "shares_of_the_highest_filled_state_percent": {"C 2p": 61, "O 2p": 35, "Zn 3d": 1, "Br 4p": 1, "N 2p": 1, "the rest": 1}, "shares_of_the_lowest_empty_state_percent": {"C 2p": 72, "O 2p": 25, "the rest": 2}}, "ground_state": {"method": "r²SCAN+rVV10", "program": "our DFT code", "energy_above_hull_meV_per_atom": 263, "magnetic_order": "none"}, "notes_on_the_results": {"notes": ["What a shell has below the lowest energy that is counted, as in the 2s bands of N, O and F, is left out, so its count can be short. That limit may run through a band here, so the marks and centres of N 2p and H 1s may depend on it.", "The remaining notes are on the crystal's structure and ground state.", "Its volume ends 6% smaller than in the measured structure from which it began. The calculation leaves out thermal and zero-point expansion.", "In our tests on crystals of molecules, so narrow a gap in r²SCAN+rVV10 was typically 25 to 40% narrower than HSE06's, which may itself be too narrow."]}, "run_times": {"this_property": ["Our DFT code, r²SCAN+rVV10 single point with density of states (71 atoms, 36 k-points, 336-point k-mesh for the density of states): 4.1 min on 16 vCPUs (AMD EPYC)."]}}